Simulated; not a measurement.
{"formula": "LiBaTe2", "space_group": "P4/nmm", "property": "band gap", "method": {"name": "HSE06, without phonons or spin–orbit coupling, but for the values that name the coupling", "program": "dft", "known_error": "In our tests HSE06 closed several narrow gaps, of up to 0.3 eV, and an optical one of 0.75 eV. A zero can also be false where the real crystal has a lower symmetry."}, "notes": ["The calculation keeps the crystal's symmetry, so it could miss a gap that needs orbitals or charges to order, or atoms to pair."], "structure": {"origin_choice": 2, "cell": {"a": 4.697, "c": 11.368}, "sites": [["Li", "2a", 0.75, 0.25, 0], ["Ba", "2c", 0.25, 0.25, 0.2747], ["Te", "2b", 0.75, 0.25, 0.5], ["Te", "2c", 0.25, 0.25, 0.862]], "relaxed_in": "r²SCAN+rVV10", "starting_structure": "a calculated one from the Alexandria database"}, "values": {"band_gap_eV": 0.0, "band_gap_with_spin_orbit_eV": 0.0}, "ground_state": {"method": "r²SCAN+rVV10", "program": "dft", "energy_above_hull_meV_per_atom": 41, "band_gap_eV": 0.0, "band_gap_with_spin_orbit_eV": 0.0, "magnetic_order": "none"}, "notes_on_the_results": {"notes": ["When HSE06 is made self-consistent with spin–orbit coupling, there is still no gap."]}, "run_times": {"this_property": ["HSE06 single point with band energies (8 atoms, 64 k-points, bands at 2 k-points): 24 s on 16 vCPUs (Intel Xeon).", "r²SCAN+SOC single point with band energies (8 atoms, 100 k-points, with a search for the band edges over many further k-points): 11 s on 16 vCPUs (Intel Xeon).", "HSE06+SOC single point (8 atoms, 64 k-points): 2.3 min on 16 vCPUs (Intel Xeon).", "r²SCAN single point, 2 runs (8 atoms): 5 s (36 k-points) and 14 s (384 k-points) on 4 vCPUs (Intel Xeon).", "r²SCAN single point with band energies (8 atoms, 196 k-points, bands at 101 k-points): 7 s on 16 vCPUs (Intel Xeon).", "Together these used 49 vCPU-minutes."]}}